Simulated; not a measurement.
{"formula": "RbLuGeS3", "space_group": "P2_1/m", "property": "band gap", "method": {"name": "HSE06, without phonons or spin–orbit coupling, but for the values that name the coupling", "program": "dft", "known_error": "In our tests on 150 semiconductors to which it gave 1 to 4 eV, HSE06 missed the measured gap by 0.3 eV on average, and was up to about 1 eV too narrow in ionic ones."}, "notes": ["HSE06's band edges were sought on its k-mesh, at points where the ground state's bands lie at or near their edges, and where its own levels pointed to a narrower gap. So a place that symmetry doesn't fix is usually taken from those bands, and is only rough.", "Coordinates of k are in the reciprocal axes of the conventional cell."], "values": {"band_gap_eV": 1.76, "gap_type": "indirect", "valence_top_at": "near k = (0.32, 0.1, −0.33)", "conduction_bottom_at": "Γ", "least_direct_gap_eV": 1.85, "least_direct_gap_at": "Γ", "band_gap_with_spin_orbit_eV": 1.75}, "structure": {"cell": {"a": 8.377, "b": 3.825, "c": 10.669, "beta": 110.69}, "sites": [["Rb", "2e", 0.2315, 0.25, 0.275], ["Lu", "2e", 0.6325, 0.25, 0.1536], ["Ge", "2e", 0.1331, 0.25, 0.5605], ["S", "2e", 0.1232, 0.25, 0.7739], ["S", "2e", 0.6007, 0.25, 0.8991], ["S", "2e", 0.6679, 0.25, 0.4161]], "relaxed_in": "r²SCAN+rVV10", "starting_structure": "a calculated one from the Open Quantum Materials Database"}, "ground_state": {"method": "r²SCAN+rVV10", "program": "dft", "energy_above_hull_meV_per_atom": 24, "band_gap_eV": 1.39, "magnetic_order": "none"}, "notes_on_the_results": {"notes": ["The gap with spin–orbit coupling is HSE06's, less the 0.01 eV that the coupling takes from the gap in r²SCAN on this structure."]}, "run_times": {"this_property": ["HSE06 single point with band energies (12 atoms, 48 k-points, bands at 4 k-points): 36 s on 16 vCPUs (AMD EPYC).", "r²SCAN single point, 2 runs (12 atoms): 10 s (36 k-points) and 22 s (120 k-points) on 4 vCPUs (AMD EPYC).", "r²SCAN single point with band energies (12 atoms, 36 k-points, bands at 69 k-points): 9 s on 16 vCPUs (AMD EPYC).", "r²SCAN single point with band energies, 3 runs (12 atoms, 36 k-points): from 13 s (bands at 15 k-points) to 23 s (bands at 34 k-points) on 4 vCPUs, summing to 53 s.", "r²SCAN+SOC single point with band energies (12 atoms, 36 k-points, with a search for the band edges over many further k-points): 17 s on 16 vCPUs (AMD EPYC).", "Together these used 22 vCPU-minutes.", "Of these, the runs added for a study of the band edges with spin–orbit coupling (methods run: r²SCAN, r²SCAN+SOC) used 13 vCPU-minutes.", "A calculation may also rest on runs that weren't added for it."]}}